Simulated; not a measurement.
{"film": "amorphous InGaZnO₄ of low density (5.53 g/cm³)", "defect": "one added H", "series": "Added H atoms in amorphous InGaZnO₄ of low density (5.53 g/cm³), from site to site", "method": "Plane-wave PAW DFT in our DFT code, at the one k-point (¼, ¼, ¼) and at the film's own fixed lattice. r²SCAN found the structures, with the middle of a smooth cutoff at 330 eV in the searches and then at 540 eV. HSE06, DD-PBE0 and HISS are single points at those structures, at 510 eV. DD-PBE0 has 1/ε∞ = 0.292 of exact exchange, by the film's calculated ε∞, and HISS is a double range-separated hybrid. An even number of electrons was relaxed without spin, and then tested for a lower magnetic state in r²SCAN, but in the hybrids only at saddles with a narrow gap. \"HSE06, relaxed\" is no single point, but has each structure converged again in HSE06. At each charge DFT relaxed starting structures about the site, and for a full shell that stayed there a learned potential proposed more. The lowest form at the site was taken, which needn't be the lowest in the cell. Where hops were searched, it then settled, step by step, into any lower minimum that it reaches with its electrons kept, either over less than 0.2 eV or, if that minimum is no hop away, by a way no higher than its lowest hop. Values are for the settled form unless they say otherwise. H was searched throughout one sphere, of radius 3.5 Å about an O, so its forms lie at different places. At +1 it's a hydroxyl. At −1 it was searched as H⁻ on metal, and separately as a hydroxyl beside two electrons that metals trap within 4.2 Å of the H, and a level takes the lower of those in each method unless it says otherwise. That second search mostly began by drawing two metals together as the O between them made way. It had no learned potential, hops or settling, so how fast its form arises is unknown, and charge 0 wasn't started from it. A formation energy has the Fermi level at the conduction edge, counts O from ½O₂ and H from ½H₂ at rest, and has Kumagai and Oba's correction for a charge's images. A level (q/q′) is the Fermi level at which those charges tie. Levels are counted from the same method's conduction edge in the perfect cell, with its atoms at rest, so a negative one is in the gap and a positive one in the band. That edge is at Γ, from a 2×2×2 mesh. Electrons that spread over more than a quarter of the atoms are the band's, and give no value. Atoms' shares and charges, lengths and harmonic wavenumbers are r²SCAN's. A free energy adds the ideal gas and three modes for each atom that comes or goes, and no other change in the film's vibrations or edges. To see whether the glass itself had relaxed, each full shell's form was undone, with any missing O put back in the best of up to 25 holes. A form one hop away wasn't, and may include such a gain. It's the end of one of the lowest few hops, and others may end lower. In, Ga and Zn count as bonded to O within 2.65, 2.35 and 2.5 Å, and to H within 2.45, 2.2 and 2.25. A bond to O is broken or made if it passes that by 0.15 Å on both sides. Coordinates are in Å from the O, the vacant site, the H or the middle of two H.", "film's_making": "The film is modelled by 8 cubic, periodic and stoichiometric cells of 168 atoms, with no surface and no hydrogen of their own. A learned potential cooled each from a melt, at 10 K/ps from 1,900 to 700 K, in a swollen box that it then released, which left it less dense, with wider voids. r²SCAN relaxed the cells to zero pressure, though a cube keeps a shear stress of about 1 GPa, and aged them: it put a vacancy (neutral, and +2) or a proton at each O, or a hydride beside each metal atom, relaxed, undid that and relaxed again, and kept any form that was over 0.04 eV lower with no O–O or metal–metal bond. A wider search can still find lower ones. A sputtered or ALD film isn't made so, and its structure may differ.", "known_errors": "At 34 sites r²SCAN's search was repeated with twice the effort and another seed. Of their 60 forms, 49 kept their energy within 0.05 eV. Seven came out lower, by up to 0.4 eV (about 30% of r²SCAN's gap), and four higher, by up to 0.75. Forms in five compositions were relaxed again in cells eight times as large, in r²SCAN at the lower cutoff and with no new search. Some bare vacancies then gave their electrons to the band, and fell by 0.4 to 1.5 eV (30% of r²SCAN's gap or more), so the small cell can hold forms that a film wouldn't. They were all three neutral ones whose filled level lay within 0.3 eV of the conduction edge, three of 13 from there to 0.7, and seven of nine at +1 within 0.6, but none of 13 deeper forms. With electrons kept at the defect, 39 levels moved by 0.05 eV (root mean square; 4% of that gap), and 81 formation energies by 0.06, but 20 others, in which more than five atoms move over 0.5 Å, by 0.18 (15%). At the same structures, 16 r²SCAN levels differed in VASP by 0.04 eV, and 40 formation energies by 0.07 (root mean squares; 3 and 5% of the gap). From each method's conduction edge, 29 levels lay on average 0.57 eV higher in r²SCAN than in the RPA with G₀W₀'s edge, and 0.40 higher in HSE06 (19 and 14% of G₀W₀'s gap). DD-PBE0's and HISS's differed from the RPA's by 2 and 5% of it (root mean squares), though their gaps are 17% wider. Those tests were made before the hydroxyl was searched at −1. With about twice the starts its energy stayed within 0.05 eV at 17 of 24 sites, fell at six, by up to 0.3 eV (about 25% of r²SCAN's gap), and rose at one, by 0.4. A site then also starts from the whole cell's other minima, which lowered about one in eight, by a median of 0.3 eV and up to 1.2. Others may be missed by as much. In cells eight times as large, 20 forms with two electrons trapped beside one H were relaxed again too. Five of the nine whose filled level lay over r²SCAN's conduction edge or within 0.3 eV of it gave them to the band, but none of 11 deeper ones. With their electrons kept, their levels moved by 0.05 eV (root mean square; 3% of r²SCAN's gap). With the hydroxyl, 13 r²SCAN levels differed in VASP by 0.02 eV (2% of the gap), and 11 lay on average 0.57 eV over the RPA's, HSE06's 0.36 over, DD-PBE0's 0.04 under and HISS's 0.06 over (19, 12, 1 and 2% of G₀W₀'s gap). The correction for images puts its whole charge at the H, which by a model of two point charges lowers its level by about 0.02 eV.", "lab_check": "We found no measured thermodynamic level or formation energy of this defect in an amorphous film, so those and their trends with composition are unchecked. r²SCAN and HSE06 make H a shallow donor in crystalline ZnO, In₂O₃ and β-Ga₂O₃, as H or muonium is observed to be, while DD-PBE0 and HISS put its (+1/−1) level 0.3 eV under β-Ga₂O₃'s conduction edge. In dense amorphous InGaZnO₄ each method makes the lowest H⁺ stabler than the lowest H⁻ up to the conduction edge, in all eight cells, and in HSE06 no neutral atom was stable at any of 58 sites, as measured carriers and muons imply. A hydroxyl beside two trapped electrons, which was searched after that check, is stabler than the cell's lowest H⁺ at the edge in one of them in DD-PBE0 and HISS, and in none in r²SCAN or HSE06. With no bar set, H⁻'s filled level there (at the 50 or so sites where it stood out from the valence band) was on average 27% shallower in HSE06 than a measured state that grows with H but may be OH's, and 3 to 6% deeper in HISS and DD-PBE0. Five of hydrogen's harmonic wavenumbers in crystalline ZnO and In₂O₃ were 5.3% from measured ones in r²SCAN (root mean square, with the stretches' anharmonicity taken out), which just misses our bar of 5%. HSE06's gap of amorphous InGaZnO₄ is 21% under measured ones, and DD-PBE0's and HISS's are 8 to 9% over.", "cell": {"atoms": "In24 Ga24 Zn24 O96", "side_Å": 13.14, "film's_density_g/cm³": 5.53}, "site": "cell 7, site 120, an O that was chosen at random, apart from its cell's others", "cell's_gap_eV": {"r²SCAN": 1.52, "HSE06": 2.67, "DD-PBE0": 3.78, "HISS": 3.57, "HSE06, relaxed": 2.71}, "calculated_static_permittivity_in_the_correction": 11.0, "charges": [{"charge": "+1", "starting_structures": "52, of which 13 went to another place or bonding", "hydrogen_is": "a hydroxyl", "hydrogen": [{"nearest_O_Å": 0.974, "next_O_Å": 2.0, "between_those_O_Å": 2.66, "nearest_O's_metals": "Zn at 1.96 Å (5 O), Zn at 2.11 Å (5 O), In at 2.26 Å (5 O)", "Bader_charge_e": 0.6}], "from_the_chosen_site_Å": 4.72, "film's_change": {"furthest_move": "O by 0.73 Å", "move_over_0.5_Å": "1 O", "bonds_broken": "1 In–O"}, "atoms_within_3.5_Å_xyz": "H 0.00 0.00 0.00; O -0.01 0.58 0.78; O 0.52 0.61 -1.83; Zn 1.32 1.82 -0.29; Zn -1.92 0.90 1.05; O -1.17 -1.82 -1.30; In 1.10 -0.84 2.14; O 2.24 -1.17 0.41; Ga -0.37 -0.83 -2.59; O -0.39 -2.21 1.70; O -3.10 0.17 -0.39; O 3.03 1.47 0.51; Ga -2.92 -1.60 -0.77", "H's_wavenumbers_cm⁻¹": [3609, 962, 798], "formation_energy_eV": {"r²SCAN": -0.88, "HSE06": -0.74, "DD-PBE0": -0.31, "HISS": -0.5, "HSE06, relaxed": -0.68}, "of_which_the_images'_correction_in_r²SCAN_eV": 0.12, "a_lower_form_one_hop_away": {"hop": "the proton moves to another O", "barrier_in_r²SCAN_eV": 1.14, "formation_energy_eV": {"r²SCAN": -1.16, "HSE06": -1.02, "DD-PBE0": -0.59, "HISS": -0.84, "HSE06, relaxed": -0.97}}, "to_add_for_a_free_energy_eV": {"for its H, against 0.05 bar of H₂": {"100 °C": 0.45, "250 °C": 0.57}}}, {"charge": "0", "searched_without": "any start from the hydroxyl beside trapped electrons, which with one electron may be a form too, and the lowest", "starting_structures": "2, of which 1 gave electrons to the conduction band", "hydrogen_is": "H on metal", "hydrogen": [{"nearest_O_Å": 1.984, "its_metals": "In at 2.11 Å (5 O)", "Bader_charge_e": -0.14}], "from_the_chosen_site_Å": 3.46, "film's_change": {"furthest_move": "O by 0.56 Å", "move_over_0.5_Å": "1 O", "bonds_broken": "1 Ga–O"}, "formation_energy_eV": {"r²SCAN": 2.0, "HSE06": 2.17, "DD-PBE0": 2.17, "HISS": 2.17, "HSE06, relaxed": 2.18}}, {"charge": "−1", "searched_as": "H⁻ on metal", "starting_structures": "45, of which 4 went to another place or bonding and 7 gave electrons to the conduction band", "hydrogen_is": "H on metal", "hydrogen": [{"nearest_O_Å": 2.828, "its_metals": "In at 1.86 Å (4 O), In at 2.34 Å (5 O)", "Bader_charge_e": -0.48}], "from_the_chosen_site_Å": 3.06, "film's_change": {"furthest_move": "In by 0.71 Å", "move_over_0.5_Å": "1 In and 1 O", "bonds_broken": "1 In–O and 1 Ga–O"}, "atoms_within_3.5_Å_xyz": "H 0.00 0.00 0.00; In 0.80 -0.10 1.68; In -0.94 1.32 -1.69; O 0.77 2.57 -0.90; O -1.95 2.14 -0.09; O 2.02 -1.77 1.26; O 0.02 1.76 2.41; O -2.52 -0.28 -1.68; O 0.09 0.18 -3.05; O -2.42 -1.72 0.97; O 2.60 0.96 1.50; Ga -2.35 -1.94 -0.84; In -0.29 3.04 0.90; O -0.64 -0.77 3.13; O 3.08 -0.03 -1.13; In 2.75 1.85 -0.39; O -0.23 -3.37 0.77", "H's_wavenumbers_cm⁻¹": [1324, 682, 598], "highest_filled_Kohn–Sham_level_with_over_8%_on_H,_where_near_or_over_the_valence_edge_eV": {"HSE06": -2.15, "DD-PBE0": -3.22, "HISS": -2.96, "HSE06, relaxed": -2.28}, "formation_energy_eV": {"r²SCAN": 1.08, "HSE06": 0.9, "DD-PBE0": 0.43, "HISS": 0.5, "HSE06, relaxed": 0.85}, "of_which_the_images'_correction_in_r²SCAN_eV": 0.13, "to_add_for_a_free_energy_eV": {"for its H, against 0.05 bar of H₂": {"100 °C": 0.27}}}, {"charge": "−1", "searched_as": "a hydroxyl beside two trapped electrons", "starting_structures": "95, of which 36 gave electrons to the conduction band, 5 went to another place or bonding and 2 trapped their charge elsewhere in the film", "hydrogen_is": "a hydroxyl", "hydrogen": [{"nearest_O_Å": 0.97, "next_O_Å": 2.24, "between_those_O_Å": 3.06, "nearest_O's_metals": "In at 2.19 Å (5 O), In at 2.30 Å (6 O)", "Bader_charge_e": 0.56}], "trapped_electrons": {"of_the_highest_filled_level": "In with 4 O has 24% (and gains 0.76 e), Zn with 3 O has 13% (and gains 0.27 e)", "closest_of_those_metals": "In–Zn at 2.70 Å, against 3.28 in the perfect film"}, "from_the_chosen_site_Å": 3.32, "film's_change": {"furthest_move": "O by 3.06 Å", "move_over_0.5_Å": "2 O and 1 In", "bonds_broken": "1 In–O, 1 Ga–O and 1 Zn–O", "bonds_made": "1 In–O"}, "atoms_within_3.5_Å_xyz": "H 0.00 0.00 0.00; O -0.77 0.32 0.50; O 2.16 0.45 -0.39; In 0.09 0.26 2.51; O 1.25 -1.31 1.87; O -0.80 0.69 -2.43; In -1.76 1.79 -0.97; Ga 2.02 -0.20 -2.12; In 1.83 2.37 0.31; O 0.78 -1.56 -2.46; Ga -1.05 -1.12 -2.60; O -0.12 3.10 -0.16; Zn 2.96 -0.93 0.79; O 1.56 1.66 2.29; Ga 0.80 -2.95 1.06; O 2.11 -2.49 -0.29; O -1.96 -2.23 -1.39; O -1.06 -2.91 1.40; Ga -3.12 -1.43 -0.20", "H's_wavenumbers_cm⁻¹": [3672, 960, 563], "trapped_electrons'_Kohn–Sham_level_eV": {"r²SCAN": -0.23, "HSE06": -0.8, "DD-PBE0": -1.74, "HISS": -1.25, "HSE06, relaxed": -0.9}, "formation_energy_eV": {"r²SCAN": 0.21, "HSE06": 0.02, "DD-PBE0": -0.41, "HISS": -0.23, "HSE06, relaxed": -0.01}, "of_which_the_images'_correction_in_r²SCAN_eV": 0.11, "to_add_for_a_free_energy_eV": {"for its H, against 0.05 bar of H₂": {"100 °C": 0.44}}, "relaxed_at_+1,_in_r²SCAN_at_the_lower_cutoff": {"over_the_form_given_at_+1_eV": 0.97, "film's_furthest_atom_from_its_first_place_Å": 3.03}}], "level_(+1/−1)_from_the_conduction_edge_eV": {"r²SCAN": 0.55, "HSE06": 0.38, "DD-PBE0": -0.05, "HISS": 0.13, "HSE06, relaxed": 0.33}, "that_level_with_each_form_at_−1_eV": {"searched as H⁻ on metal": {"r²SCAN": 0.98, "HSE06": 0.82, "DD-PBE0": 0.37, "HISS": 0.5, "HSE06, relaxed": 0.77}, "searched as a hydroxyl beside two trapped electrons": {"r²SCAN": 0.55, "HSE06": 0.38, "DD-PBE0": -0.05, "HISS": 0.13, "HSE06, relaxed": 0.33}}, "that_level_with_the_lower_forms_one_hop_away_eV": {"r²SCAN": 0.69, "HSE06": 0.52, "DD-PBE0": 0.09, "HISS": 0.3, "HSE06, relaxed": 0.48}, "stable_charge_at_the_conduction_edge,_before_any_hop": {"r²SCAN": "+1", "HSE06": "+1", "DD-PBE0": "−1", "HISS": "+1", "HSE06, relaxed": "+1"}, "those_methods_agree_on_it": false, "repeats": [{"method": "Exact exchange with RPA correlation in our DFT code, on r²SCAN's orbitals, with a screening cutoff of 200 eV and at the same k-point and structures. The program warns of so coarse a mesh, but in one InGaZnO₄ cell a 2×2×2 one moved a level and two barriers by under 0.01 eV (about 1% of a barrier). The gap and the edge are G₀W₀'s, on r²SCAN, with a 2×2×2 mesh and a screening cutoff of 100 eV, and the images' correction is r²SCAN's.", "cell's_gap_eV": 3.17, "level_(+1/−1)_with_the_first_form_at_−1,_from_the_conduction_edge_eV": 0.37}], "notes": ["At charge +1, it settled outside the places or the bonding that were searched, and the values are for where it went.", "In DD-PBE0, the other charge is the stable one after that hop.", "In the second form at −1, in r²SCAN, the highest filled level lies over the conduction edge or within 0.3 eV of it, so in a larger cell the band may take its electrons."], "note_on_the_runs": "A run of rough relaxations has up to four, with the time of all and the steps of the longest.", "run_times": ["rough r²SCAN relaxations of a search, in our DFT code, 32 runs (168 to 169 atoms): 57 to 547 s each on 8 vCPUs (AMD EPYC).", "relaxations with a learned potential, and not DFT, 2 runs (169 atoms): 3 to 5 s each on one shared H100.", "r²SCAN relaxation and single point, in our DFT code, 7 runs (168 to 169 atoms): 191 to 376 s each on 8 vCPUs (AMD EPYC).", "single points in HSE06, DD-PBE0, HISS, with the search for lower states, in our DFT code, 3 runs (168 to 169 atoms): 45 to 111 s each on one H200.", "HSE06 relaxation and single point, in our DFT code, 4 runs (168 to 169 atoms): 24 to 51 s each on one H200.", "r²SCAN force constants by finite differences, in our DFT code, 3 runs (169 atoms): 226 to 672 s each on 8 vCPUs (AMD EPYC).", "single points in HSE06, DD-PBE0, HISS, with the search for lower states, in our DFT code, 2 runs (169 atoms): 43 to 57 s each on one H100.", "the molecule H₂ in each method, in our DFT code (2 atoms): 53 s on one H200.", "rough r²SCAN relaxations of a search, in our DFT code, 26 runs (168 to 169 atoms): 212 to 3,635 s each on 4 vCPUs (AMD EPYC, Intel Xeon).", "HSE06 relaxation and single point, in our DFT code (169 atoms): 27 s on one H100.", "single point with r²SCAN, then GW, in our DFT code (168 atoms): 100 s on one H200.", "single point with r²SCAN, then the RPA, in our DFT code, 2 runs (169 atoms): 95 to 97 s each on one H200.", "single points in r²SCAN, HSE06, DD-PBE0, HISS, with the search for lower states, in our DFT code (168 atoms): 142 s on one H200.", "single points in HSE06, with the search for lower states, in our DFT code (168 atoms): 36 s on one H200."]}